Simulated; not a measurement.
{"formula": "BaZrS3", "space_group": "Pnma", "property": "point defect", "of": {"defect": "interstitial H"}, "method": {"name": "DD-RSH-CAM supercell at one k-point, with the atoms held where r²SCAN+rVV10 left them after a search in PBEsol, and corrected for its size", "program": "VASP 6.6.1, with our DFT code for the band gap and the permittivities, and pydefect 0.10.1 for the correction", "known_error": "Hydrogen's levels were 0.13 eV from measured ones on average in eight semiconductors."}, "notes": ["Charges from +1 to −1 were calculated, in a supercell of 60 atoms whose images lie 10.0 Å apart. There, at one mean-value k-point, away from Γ, VASP relaxed twelve defect structures with PBEsol, and then, with r²SCAN+rVV10, the best at each charge that the defect held. A relaxation stops, often at its first step in the second functional, once it is predicted to gain under 4 meV more in the first or 8 meV in the second, and that gain is counted. One that runs out of steps may have up to 50 meV left. The size correction (after Kumagai and Oba) uses a static permittivity of 59 to 66 by axis.", "Only its likeliest places were calculated, so a lower one may have been missed. Only the nearest neighbours are listed, so longer bonds may be left out.", "A shallow level's depth isn't the hybrid's own, since the model takes its mass and permittivity from the study in r²SCAN.", "The remaining notes are on the crystal's structure and ground state.", "The gap in r²SCAN+rVV10 is typically 20 to 30% too narrow, by our tests."], "caution": "Some of these results are doubtful; see the notes after them.", "structure": {"cell": {"a": 7.098, "b": 9.993, "c": 7.011}, "sites": [["Ba", "4c", 0.0467, 0.25, 0.4902], ["Zr", "4a", 0, 0, 0], ["S", "4c", 0.4951, 0.25, 0.5633], ["S", "8d", 0.2105, 0.533, 0.7105]], "relaxed_in": "r²SCAN+rVV10", "starting_structure": "a calculated one from the Materials Project"}, "values": {"host_band_gap_eV": 1.99, "stable_charges": [1, 0], "transition_levels": [{"charges": "+1/0", "above_valence_band_eV": 1.99, "below_conduction_band_eV": 0.0, "kind": "shallow donor"}]}, "ground_state": {"method": "r²SCAN+rVV10", "program": "our DFT code", "energy_above_hull_meV_per_atom": 0, "magnetic_order": "none"}, "notes_on_the_results": {"notes": ["VASP then ran DD-RSH-CAM on two of the defect's structures and on the perfect cell, with the atoms held. Those are the states that were stable in r²SCAN or might become so, and the hybrid hasn't tested any other charge. The valence-band top is the perfect cell's highest level, moved by r²SCAN's step from its k-point to the true top, and the gap of 2.0 eV is DD-RSH-CAM's by our DFT code. DD-RSH-CAM's share of exact exchange falls from 100% at short range to 12% at long range, which is the inverse of the crystal's electronic permittivity, and is half way between at 0.4 Å. Where a band edge is made of d levels whose shell isn't full, DD-RSH-CAM's gap can be far too wide: by 1 to 3 eV in the monoxides from MnO to NiO (Liu et al., 2020, J. Phys.: Condens. Matter 32, 015502). In our tests it is 0.7 eV too wide in TiO₂, whose shell is empty, and in LiCoO₂, whose cobalt has no moment, it is 6.5 eV where HSE06 gives 4.2.", "As the Fermi level rises through the gap, the defect's charge goes from +1 to 0. (+1/0) is shallow: no deeper state of its electron was found, and a hydrogen-like model with a calculated band mass of 0.36 free-electron masses binds it by under 0.01 eV. No negative state was found to be stable in the gap.", "Counting from the valence-band top, the study from r²SCAN+rVV10's energies, in HSE06's gap of 1.8 eV, has (+1/0) shallow, under 0.01 eV from the conduction-band bottom by a hydrogen-like model.", "At a charge of +1, it has 1 S at 1.39 Å.", "In DD-RSH-CAM some of the charge is in a band at a charge of 0, so that state is left out.", "These further numbers aren't settled. A state at a charge of 0 isn't counted, since some of the charge is in a band. If it is counted, then by DD-RSH-CAM's own states, at +1 and 0, (+1/0) lies 0.29 eV inside the conduction band. The energy of so spread an electron depends on the cell. At its one k-point, the perfect crystal's lowest empty level lies 0.53 eV above the conduction-band bottom, and the electron gains up to 0.19 eV by exchange with itself."]}, "run_times": {"this_property": ["Our DFT code, r²SCAN DFPT permittivity and Born charges with their ground state (20 atoms, 72 k-points, further k-points of its own for the field's response): 1.7 min on 16 vCPUs (AMD EPYC).", "Our DFT code, RPA@r²SCAN dielectric matrix at one q-point with its ground state (20 atoms, 2 k-points, 2,074 empty bands, 150 eV screening cutoff): 65 s on 16 vCPUs (AMD EPYC).", "Our DFT code, DD-RSH-CAM single point (20 atoms, 32 k-points): 2.9 min on 32 vCPUs (Intel Xeon).", "Our DFT code, DD-RSH-CAM's screened stand-in single point with band energies (20 atoms, 32 k-points, bands at 4 k-points): 2.0 min on 32 vCPUs (AMD EPYC).", "Our DFT code, r²SCAN single point, 2 runs (20 atoms): 14 s (24 k-points) and 29 s (90 k-points) on 4 vCPUs (Intel Xeon 6975P-C).", "Our DFT code, r²SCAN single point with band energies, 4 runs (20 atoms): from 12 s (32 k-points, bands at 4 k-points) to 36 s (24 k-points, bands at 57 k-points) on 4 vCPUs, summing to 1.8 min.", "Our DFT code, HSE06 single point with band energies (20 atoms, 32 k-points, bands at 4 k-points): 2.2 min on 32 vCPUs (AMD EPYC).", "Our DFT code, r²SCAN DFPT Γ-point phonons, permittivity and Born charges with their ground state (20 atoms, 72 k-points, further k-points of its own for the field's response): 2.7 min on 16 vCPUs (AMD EPYC).", "pydefect, finite-size charge corrections, 14 runs: 2 to 3 s each on 4 vCPUs (AMD EPYC), summing to 33 s.", "Its runs, timed or not, include those on the perfect crystal, and the semilocal search for the defect's structures."]}}